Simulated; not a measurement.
{"formula": "Co2CrGe", "space_group": "Fm-3m", "property": "optical response and colour of a metal", "method": {"name": "r²SCAN", "program": "dft", "known_error": "In our tests on 21 metals, its reflectance near 633 nm missed the measured one by 4 percentage points in the median, but by 19 to 28 in copper, TiN and AuAl₂, and in an earlier test by 38 in VN."}, "notes": ["The spectrum is that of independent particles, without local fields or spin–orbit coupling. The free electrons' damping isn't calculated, but taken as 0.1 eV. The transitions between bands are smeared by 0.1 eV, and their lifetimes, which would smooth peaks and dips, are left out.", "A reflectance is a flat surface's at normal incidence, and the colour is that of its mirror reflection in daylight. They and ε are means over polarisations. The film is free-standing and has that mean ε, and the sunlight is AM1.5G. The sphere is far smaller than the wavelength, and a value for a range is a mean over photon energy.", "These are the figures of the magnetic order that is given, and can change much with that order. The plasma energy and colour can be far off if the moments are false.", "The lowest plasmon is taken as the first energy at which ε₁ rises through zero with an ε₂ under 2, or under 5 if that zero is sharp. The strongest peak of energy loss can lie far higher. Over 8 eV ε₁ often grazes zero, so the plasmon can be many eV wide, and another zero could have counted. Its energy hasn't been tested against measurement.", "The remaining notes are on the crystal's structure and ground state.", "r²SCAN can give a metal moments that are too large, or that the real one lacks, and can choose the wrong order."], "structure": {"cell": {"a": 5.688}, "sites": [["Co", "8c", 0.25, 0.25, 0.25], ["Cr", "4a", 0, 0, 0], ["Ge", "4b", 0.5, 0.5, 0.5]], "relaxed_in": "r²SCAN", "starting_structure": "a calculated one from the Open Quantum Materials Database"}, "values": {"unscreened_plasma_energy_of_free_electrons_eV": 3.32, "lowest_plasmon_eV": 18.27, "interband_onset_eV": null, "reflectance_percent": {"450 nm": 54, "550 nm": 50, "633 nm": 48, "650 nm": 47}, "permittivity_at_633_nm": {"ε1": 19, "ε2": 17}, "interband_ε2": {"0.5 eV": 18, "0.75 eV": 22, "1 eV": 21, "1.25 eV": 14, "1.5 eV": 12, "2 eV": 18, "3 eV": 28, "5 eV": 8.0}, "colour_CIELAB": {"L*": 76, "a*": -1, "b*": -4, "C*": 4}, "sunlight_absorbed_by_an_opaque_piece_percent": 50, "daylight_through_a_10_nm_film_percent": 18, "absorption_of_a_small_sphere_in_water_um2_per_um3": {"400 to 700 nm": 6.9, "700 to 1350 nm": 4.3}, "mean_interband_ε2_from_800_to_2500_nm": 18}, "ground_state": {"method": "r²SCAN", "program": "dft", "energy_above_hull_meV_per_atom": 0, "magnetic_order": "ferromagnetic"}, "notes_on_the_results": {"notes": ["The mean ε₁ first rises through zero at 0.59 eV, but with an ε₂ of 24 that is too damped to count as a plasmon. The lowest zero that is sharp, or has little loss, is the plasmon at 18.27 eV.", "Up to 8 eV, the mean ε₂ of the transitions between bands has local peaks of 24 at 0.8 eV and 32 at 3.3 eV. It is already over 1 at 0.3 eV, the lowest energy that is looked at, so no onset is given. A clear window, in which it stays under 1 just above the plasmon, is looked for only where the plasmon lies under 5 eV.", "Between 0.5 and 5 eV, a small sphere of it in water absorbs with its most prominent peak at 1.22 eV, where its cross-section for each volume is 5.3 μm² per μm³ and ε is 8.5 + 15i. By 5 eV that cross-section has risen further, to 65. The sphere's plasmon needs ε₁ near −3.5 and a small ε₂."]}, "run_times": {"this_property": ["r²SCAN single point with independent-particle optics (4 atoms, 17×17×17 k-mesh, 66 bands, k·p interpolation between the k-points, spin-polarised): 76 s on 4 vCPUs (AMD EPYC)."]}}